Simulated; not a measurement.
{"formula": "Ca6Pt2O", "space_group": "P2_1/c", "property": "Bader charges", "method": {"name": "r²SCAN, with Bader's analysis of the density", "program": "our DFT code", "known_error": "In our tests on over 100 crystals, our DFT code's and VASP's mean charges of an element differed by 0.01 e in the median, and by about 0.3 e at most, in perchlorates, where our DFT code's match a calculation with all the electrons."}, "notes": ["A Bader charge is not an oxidation state: in a salt it's usually smaller, and in an alloy it also counts how the atoms share the space.", "Our own script averages the atoms' charges, and gives any maximum of the density on a bond between two like atoms of a non-metal or metalloid to those atoms.", "Electrons between the atoms, as in an electride, count as an atom's unless the density has a maximum there.", "The values leave out spin–orbit coupling."], "structure": {"cell": {"a": 6.558, "b": 7.489, "c": 11.244, "beta": 124.36}, "sites": [["Ca", "4e", 0.1231, 0.0364, 0.241], ["Ca", "4e", 0.2133, 0.6986, 0.06], ["Ca", "4e", 0.3646, 0.1578, 0.0577], ["Pt", "4e", 0.2875, 0.108, 0.751], ["O", "2a", 0, 0, 0]], "relaxed_in": "r²SCAN", "starting_structure": "a calculated one from the Alexandria database"}, "values": {"mean_charges_e": {"Ca": 1.26, "Pt": -3.0, "O": -1.58}, "mean_basin_volumes_Å3": {"Ca": 16.8, "Pt": 55.0, "O": 16.9}}, "ground_state": {"method": "r²SCAN", "program": "our DFT code", "energy_above_hull_meV_per_atom": 62, "magnetic_order": "none"}, "run_times": {"this_property": ["Our DFT code, r²SCAN single point with Bader charges (18 atoms, 200 k-points): 34 s on 16 vCPUs (Intel Xeon)."]}}